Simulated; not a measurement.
{"formula": "KSbIF3", "space_group": "P-1", "property": "Bader charges", "method": {"name": "r²SCAN, with Bader's analysis of the density", "program": "our DFT code", "known_error": "In our tests on over 100 crystals, our DFT code's and VASP's mean charges of an element differed by 0.01 e in the median, and by about 0.3 e at most, in perchlorates, where our DFT code's match a calculation with all the electrons."}, "notes": ["A Bader charge is not an oxidation state: in a salt it's usually smaller, and in an alloy it also counts how the atoms share the space.", "Our own script averages the atoms' charges, and gives any maximum of the density on a bond between two like atoms of a non-metal or metalloid to those atoms.", "The values leave out spin–orbit coupling.", "The remaining notes are on the crystal's structure and ground state.", "The gap of a halide in r²SCAN is typically 25 to 35% too narrow, by our tests.", "With spin–orbit coupling a gap in r²SCAN is usually too narrow, so it needn't be nearer the real one than the gap without."], "values": {"mean_charges_e": {"K": 0.9, "Sb": 2.01, "I": -0.6, "F": -0.77}, "mean_basin_volumes_Å3": {"K": 20.8, "Sb": 19.2, "I": 48.8, "F": 15.9}}, "structure": {"cell": {"a": 4.441, "b": 7.738, "c": 9.194, "alpha": 109.52, "beta": 101, "gamma": 105.24}, "sites": [["K", "2i", 0.0221, 0.188, 0.3733], ["Sb", "2i", 0.2925, 0.6739, 0.2175], ["I", "2i", 0.4357, 0.2683, 0.0856], ["F", "2i", 0.2264, 0.2353, 0.6865], ["F", "2i", 0.2914, 0.6367, 0.4204], ["F", "2i", 0.3895, 0.9589, 0.3247]], "relaxed_in": "r²SCAN", "starting_structure": "a calculated one from the Alexandria database"}, "ground_state": {"method": "r²SCAN", "program": "our DFT code", "energy_above_hull_meV_per_atom": 0, "magnetic_order": "none"}, "run_times": {"this_property": ["Our DFT code, r²SCAN single point with Bader charges (12 atoms, 168 k-points): 14 s on 16 vCPUs (Intel Xeon)."]}}